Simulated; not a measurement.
{"formula": "GdMg3", "space_group": "Fm-3m", "property": "surface energy and work function", "of": {"face": "(1 1 0)", "termination": "GdMg3, with GdMg3 at 2.60 Å beneath it as cut"}, "method": {"name": "r²SCAN on a slab", "program": "dft", "known_error": "In our r²SCAN tests on four faces of Fe and Ni, work functions were 0.25 to 1.0 eV too low, and Fe's mean surface energy matched measurement; other magnets' are untested."}, "notes": ["The slab was started in the crystal's magnetic order, and no other was tried at the face.", "The surface stress is rough: in our test on one face of a metal, it went from 0.8 to 1.9 N/m with the mesh and the thickness.", "The moments are sizes, for each element's outermost atoms, however deep those lie. Each is within a sphere whose radius is about 0.4 of its atom's shortest bond, so a change in that bond at the face changes the value by that alone.", "The cut breaks 21.1 Gd–Mg (3.18 to 3.67 Å) and 21.1 Mg–Mg (3.18 to 3.67 Å) bonds per nm², for the two new faces together.", "The slab is bare and stoichiometric. A learned potential (PET-OMat, with Tb for Gd) chose its cut and starting positions, from which r²SCAN relaxed it. A reconstruction may have been missed, and no other thickness was tried.", "The remaining notes are on the crystal's structure and ground state.", "A real form can lie above another if it is made at high pressure or temperature. DFT can also misrank two forms, as r²SCAN puts rutile above anatase, and hcp Co above bcc.", "r²SCAN can choose the wrong magnetic order in a metal."], "caution": "The crystal's structure or ground state is in some doubt; see the notes after the results.", "structure": {"cell": {"a": 7.333}, "sites": [["Gd", "4a", 0, 0, 0], ["Mg", "4b", 0.5, 0.5, 0.5], ["Mg", "8c", 0.25, 0.25, 0.25]], "relaxed_in": "r²SCAN", "starting_structure": "a measured one from the Crystallography Open Database", "slab": {"atoms": 32, "thickness_A": 10.4, "surface_cell": {"a": 8.96, "b": 8.99, "gamma": 109.5}}}, "values": {"surface_energy_J_per_m2": 0.9, "work_function_eV": 3.7, "tensile_surface_stress_averaged_over_directions_N_per_m": 0.7, "outer_atoms_move_out_from_slab_middle_A": {"Gd": -0.15, "Mg": {"least": -0.19, "greatest": 0.3}}, "moment_within_spheres_of_topmost_atoms_μB": {"Gd": 7.6}, "their_moment_within_spheres_in_the_crystal_μB": {"Gd": 7.43}}, "ground_state": {"method": "r²SCAN", "program": "dft", "energy_above_hull_meV_per_atom": 17, "magnetic_order": "antiferromagnetic"}, "notes_on_the_results": {"notes": ["The remaining notes are on the crystal's structure and ground state.", "The crystal lies 17 meV per atom above another structure of this formula, one built by analogy with a form of TmMg₃, in space group Pm-3m.", "In its magnetic order, a distortion strains the crystal by up to 0.3%, which is averaged out in the structure that is given."]}, "run_times": {"this_property": ["The learned potential PET-OMat, first guess at the structure, which DFT may not use (8 atoms): 8 s on 4 vCPUs (AMD EPYC).", "The learned potential PET-OMat, screening and relaxations of candidate slabs, 3 runs (at most 96 atoms): from 25 s (1 face) to 63 s (8 faces) on 16 vCPUs (AMD EPYC), summing to 1.9 min.", "r²SCAN relaxation in a fixed cell, 4 runs (spin-polarised, cell with vacuum): from 37 s (16 atoms, 49 k-points, 4 steps) to 1.8 min (32 atoms, 35 k-points, 5 steps) on 16 vCPUs (AMD EPYC), summing to 4.2 min.", "r²SCAN single point, 8 runs (spin-polarised): from 15 s (8 atoms, 968 k-points) to 2.9 min (32 atoms, 77 k-points, cell with vacuum) on 16 vCPUs (AMD EPYC), summing to 10 min.", "Together these used 4.4 vCPU-hours.", "These runs were for 4 cuts of its faces together."]}}